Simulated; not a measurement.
{"formula": "TaNb5Ru6", "space_group": "Cmmm", "property": "optical response and colour of a metal", "method": {"name": "r²SCAN", "program": "dft", "known_error": "In our tests on 21 metals, its reflectance near 633 nm missed the measured one by 4 percentage points in the median, but by 19 to 28 in copper, TiN and AuAl₂, and in an earlier test by 38 in VN."}, "notes": ["The spectrum is that of independent particles, without local fields or spin–orbit coupling. The free electrons' damping isn't calculated, but taken as 0.1 eV. The transitions between bands are smeared by 0.1 eV, and their lifetimes, which would smooth peaks and dips, are left out.", "A reflectance is a flat surface's at normal incidence, and the colour is that of its mirror reflection in daylight. They and ε are means over polarisations. The film is free-standing and has that mean ε, and the sunlight is AM1.5G. The sphere is far smaller than the wavelength, and a value for a range is a mean over photon energy. The dip is the lowest clear local minimum from 390 to 750 nm, and its place is only rough.", "The lowest plasmon is taken as the first energy at which ε₁ rises through zero with an ε₂ under 2, or under 5 if that zero is sharp. The strongest peak of energy loss can lie far higher. Over 8 eV ε₁ often grazes zero, so the plasmon can be many eV wide, and another zero could have counted. Its energy hasn't been tested against measurement."], "caution": "The crystal's structure or ground state is in some doubt; see the notes after the results.", "values": {"unscreened_plasma_energy_of_free_electrons_eV": 5.41, "least_unscreened_plasma_energy_over_polarisations_eV": 5.15, "polarisation_of_plasmon_and_onset": "none, as they are those of the mean ε", "lowest_plasmon_eV": 10.5, "interband_onset_eV": null, "reflectance_percent": {"450 nm": 60, "550 nm": 54, "633 nm": 54, "650 nm": 54}, "permittivity_at_633_nm": {"ε1": 7.7, "ε2": 26}, "dip_in_reflectance": {"wavelength_nm": 550, "reflectance_percent": 54}, "interband_ε2": {"0.5 eV": 41, "0.75 eV": 68, "1 eV": 43, "1.25 eV": 31, "1.5 eV": 28, "2 eV": 26, "3 eV": 30, "5 eV": 17}, "colour_CIELAB": {"L*": 79, "a*": 1, "b*": -5, "C*": 5}, "sunlight_absorbed_by_an_opaque_piece_percent": 38, "daylight_through_a_10_nm_film_percent": 15, "width_of_hyperbolic_range_eV": 0.0, "absorption_of_a_small_sphere_in_water_um2_per_um3": {"400 to 700 nm": 7.9, "700 to 1350 nm": 4.4}, "mean_interband_ε2_from_800_to_2500_nm": 44}, "structure": {"cell": {"a": 4.313, "b": 12.941, "c": 6.816}, "sites": [["Ta", "2a", 0, 0, 0], ["Nb", "2d", 0, 0, 0.5], ["Nb", "4i", 0, 0.3332, 0], ["Nb", "4j", 0, 0.3335, 0.5], ["Ru", "4l", 0, 0.5, 0.2305], ["Ru", "8n", 0, 0.1663, 0.232]], "relaxed_in": "r²SCAN", "starting_structure": "a calculated one from the Alexandria database"}, "ground_state": {"method": "r²SCAN", "program": "dft", "energy_above_hull_meV_per_atom": 68, "magnetic_order": "none"}, "notes_on_the_results": {"notes": ["The free electrons' plasma energy is 5.41 eV (5.6 along a, 5.4 along b and 5.1 along c). The mean ε₁ first rises through zero at 1.44 eV, but with an ε₂ of 30 that is too damped to count as a plasmon. The lowest zero that is sharp, or has little loss, is the plasmon at 10.50 eV.", "Up to 8 eV, the mean ε₂ of the transitions between bands has local peaks of 69 at 0.7 eV and 33 at 2.6 eV. It is already over 1 at 0.3 eV, the lowest energy that is looked at, so no onset is given. A clear window, in which it stays under 1 just above the plasmon, is looked for only where the plasmon lies under 5 eV.", "At 633 nm, depending on the polarisation, it reflects 57% along a, 57% along b and 49% along c, a contrast of 7 points by the unrounded values.", "The absorption of a small sphere of it in water has no strong, clear peak between 0.5 and 5 eV, but rises to 30 μm² per μm³ by 5 eV. The sphere's plasmon needs ε₁ near −3.5 and a small ε₂.", "From 2.67 eV to 3.36 eV, ε₁ is negative for one polarisation and positive for another, and that is the widest of several such stretches. But to count as hyperbolic it has to be larger in size than ε₂ in both, and no such range is 0.05 eV wide. Within that stretch it comes nearest at 3.06 eV, where ε is −3.8 + 27i along a, −3.7 + 27i along b and 4.8 + 33i along c.", "The remaining notes are on the crystal's structure and ground state.", "Started from a learned potential's guess instead, DFT relaxes the crystal into another form, with space group Cmmm and 15.83 Å³ per atom, which is 4 meV per atom lower.", "The crystal lies 68 meV per atom above another structure of this formula, one built by analogy with a form of Nb₅Ru₆Ge, in space group Immm."]}, "run_times": {"this_property": ["r²SCAN single point with independent-particle optics (12 atoms, 320 k-points, 80-point k-mesh for the optics, 207 bands, k·p interpolation between the k-points): 5.8 min on 4 vCPUs (Intel Xeon)."]}}